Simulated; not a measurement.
{"formula": "Cs3BaMg2F9", "space_group": "P-3m1", "property": "band gap", "method": {"name": "HSE06, without phonons or spin–orbit coupling, but for the values that name the coupling", "program": "dft"}, "structure": {"cell": {"a": 6.218, "c": 7.8}, "sites": [["Cs", "1a", 0, 0, 0], ["Cs", "2d", "1/3", "2/3", 0.321], ["Ba", "1b", 0, 0, 0.5], ["Mg", "2d", "1/3", "2/3", 0.8544], ["F", "3e", 0.5, 0, 0], ["F", "6i", 0.1851, 0.8149, 0.7022]], "relaxed_in": "r²SCAN", "starting_structure": "a calculated one from the Alexandria database"}, "values": {"band_gap_eV": 8.82, "gap_type": "indirect", "valence_top_at": "K", "conduction_bottom_at": "Γ", "least_direct_gap_eV": 8.97, "least_direct_gap_at": "Γ", "band_gap_with_spin_orbit_eV": 8.81}, "ground_state": {"method": "r²SCAN", "program": "dft", "energy_above_hull_meV_per_atom": 44, "band_gap_eV": 7.67, "magnetic_order": "none"}, "notes_on_the_results": {"notes": ["The gap with spin–orbit coupling is HSE06's, less the 0.01 eV that the coupling takes from the gap in r²SCAN on this structure."], "on_the_method": {"known_error": "In our tests on 19 halides to which it gave over 6 eV, HSE06 was 2 eV narrower than the measured gap on average."}}, "run_times": {"this_property": ["HSE06 single point with band energies (15 atoms, 18 k-points, bands at 2 k-points): 18 s on 16 vCPUs (Intel Xeon).", "r²SCAN+SOC single point with band energies (15 atoms, 36 k-points, with a search for the band edges over many further k-points): 16 s on 16 vCPUs (Intel Xeon).", "Together these used 9.1 vCPU-minutes.", "Of these, the runs added for a study of the band edges with spin–orbit coupling (methods run: r²SCAN+SOC) used 4.3 vCPU-minutes.", "A calculation may also rest on runs that weren't added for it."]}}